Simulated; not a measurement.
{"material": "amorphous Ga₀.₆Ge₀.₄O₁.₇ on 4H-SiC", "family": "amorphous insulators on GaN and silicon carbide", "design": {"channel": "4H-SiC", "host": "Ga", "guest": "Ge", "share": 0.4, "nitrogen": 0}, "what": "one cell of amorphous Ga₀.₆Ge₀.₄O₁.₇", "formula": "Ga26Ge17O73", "method": "Quenched from the melt with the learned potential PET-MAD, which also gave the vibrations, and relaxed with its cell in r²SCAN (our DFT code). The gap with vibrations is from one snapshot, so its difference from the gap at rest is noisy. A gap is at Γ. It passes over one filled level for every 20 anions, and up to as many empty ones that are spread over fewer than ten atoms. The optical permittivity is from r²SCAN in VASP.", "check_against_measurements": {"summary": "Barriers for holes were compared with 18 photoemission values from three groups, mostly of simple oxides on GaN. A change of insulator within one group's values was 0.63 eV off, against 1.03 eV for predicting no change, but among the metal oxides alone it was hardly better than predicting no change. Barriers for electrons failed the same check (1.6 eV off, no better than no change), and oxynitrides, the interface's own dipole and the other properties are unchecked.", "properties": {"barrier for holes": {"bar": "missed, with an error in a change of 0.63 eV, where 0.5 was allowed and predicting no change gives 1.03", "least_change_taken_as_resolved": "0.65 eV"}}, "failed": {"barrier for electrons": "an error in a change of 1.63 eV, against a bar of 0.50 and 1.60 for predicting no change"}}, "known_limit": "Against 12 measured cases on GaN and SiC, ten of this method's conduction edges were within about 0.8 eV, as often high as low. MgO's was about 3 eV too low, and that of an oxide of Al and Ti 1.5 eV too high. So a change in the barrier for electrons between insulators was no better than predicting none.", "caveats": ["By our own rule, a cell is partly crystallised if its cations' strongest Bragg peak is over half a perfect crystal's. Glassy ones have 0.15 to 0.4 of it, and some lie between.", "The hybrid's gaps of these glasses can miss those of real films by about 2 eV either way. Silica's is 9.9 eV against a measured 8.9 (Afanas'ev and Stesmans, 2000), and MgO's barriers on GaN are 2.3 eV for holes and 0.1 for electrons, against a measured 1.2 and 2.8 (Supardan and colleagues, 2019)."], "quench_ps": 15.0, "partly_crystallised": false, "density_g_cm3": 3.977, "optical_permittivity_zz": 2.853, "gap_ev": {"r2scan": 2.715, "hse06": 3.876, "dielectric_dependent_pbe0": 5.669, "dielectric_dependent_pbe0_with_vibrations": 5.554}, "cations": {"Ga": {"anions_around": 4.115, "median_bond_angstrom": 1.869}, "Ge": {"anions_around": 4.059, "median_bond_angstrom": 1.751}}, "largest_force_left_ev_angstrom": 0.025, "structure_from_learned_potential": {"lattice_angstrom": [[12.042, 0.0, 0.0], [0.0, 12.042, 0.0], [0.0, 0.0, 12.042]], "sites_fractional": [["O", 0.2391, 0.583, 0.1668], ["O", 0.6325, 0.7699, 0.602], ["O", 0.3857, 0.7751, 0.5654], ["O", 0.2872, 0.8156, 0.3501], ["Ga", 0.9587, 0.9874, 0.6477], ["Ga", 0.8944, 0.8004, 0.8113], ["Ga", 0.2653, 0.4816, 0.0363], ["Ga", 0.653, 0.2214, 0.2505], ["O", 0.8007, 0.1213, 0.4678], ["O", 0.1576, 0.7746, 0.557], ["O", 0.0099, 0.5907, 0.1253], ["Ga", 0.4138, 0.2794, 0.8912], ["O", 0.7605, 0.4991, 0.1363], ["O", 0.1469, 0.4165, 0.78], ["Ga", 0.0285, 0.3631, 0.9304], ["Ge", 0.6888, 0.2644, 0.8925], ["Ga", 0.0524, 0.4939, 0.6749], ["O", 0.1284, 0.3977, 0.0419], ["O", 0.8901, 0.9586, 0.3132], ["Ga", 0.6711, 0.6054, 0.0875], ["O", 0.3889, 0.7611, 0.993], ["Ga", 0.1292, 0.6881, 0.1693], ["O", 0.7084, 0.9156, 0.157], ["Ga", 0.7375, 0.6525, 0.6324], ["O", 0.3328, 0.3996, 0.1494], ["O", 0.3373, 0.2029, 0.2544], ["Ga", 0.5201, 0.0861, 0.4343], ["O", 0.8503, 0.6609, 0.533], ["O", 0.7855, 0.3311, 0.8068], ["O", 0.9162, 0.5024, 0.3639], ["O", 0.7412, 0.135, 0.6976], ["O", 0.0684, 0.7789, 0.2754], ["O", 0.2344, 0.5892, 0.9211], ["Ga", 0.0403, 0.424, 0.4143], ["O", 0.545, 0.2994, 0.1924], ["O", 0.7707, 0.7371, 0.758], ["O", 0.5566, 0.2817, 0.8453], ["O", 0.6459, 0.9628, 0.7813], ["O", 0.2189, 0.7993, 0.7979], ["Ga", 0.5732, 0.8357, 0.1577], ["Ge", 0.8411, 0.2607, 0.0888], ["Ge", 0.3321, 0.2477, 0.3918], ["O", 0.9189, 0.8512, 0.1103], ["Ge", 0.5153, 0.7181, 0.9411], ["O", 0.6088, 0.8177, 0.0058], ["O", 0.7541, 0.3107, 0.3382], ["O", 0.6158, 0.6957, 0.205], ["O", 0.3211, 0.2339, 0.7728], ["Ge", 0.7667, 0.0381, 0.8129], ["O", 0.1595, 0.7834, 0.0515], ["Ge", 0.1861, 0.2713, 0.7595], ["Ga", 0.7625, 0.0163, 0.2572], ["Ge", 0.8212, 0.2627, 0.4627], ["O", 0.8275, 0.9122, 0.9019], ["O", 0.1228, 0.4259, 0.2911], ["O", 0.3226, 0.5213, 0.6613], ["O", 0.715, 0.545, 0.3585], ["O", 0.316, 0.3962, 0.4069], ["Ge", 0.4083, 0.274, 0.149], ["Ga", 0.0349, 0.8602, 0.0068], ["O", 0.7478, 0.3308, 0.5632], ["Ge", 0.7871, 0.4059, 0.6841], ["O", 0.82, 0.9416, 0.6103], ["Ga", 0.6341, 0.8208, 0.7509], ["O", 0.7406, 0.1288, 0.9234], ["O", 0.07, 0.9993, 0.9748], ["O", 0.7002, 0.5193, 0.6857], ["O", 0.9246, 0.4275, 0.6484], ["Ge", 0.7288, 0.0517, 0.5803], ["O", 0.9754, 0.2772, 0.4528], ["O", 0.0054, 0.8533, 0.7128], ["O", 0.9148, 0.3531, 0.1803], ["Ga", 0.2834, 0.5042, 0.8023], ["Ga", 0.3205, 0.5029, 0.2777], ["O", 0.4648, 0.5282, 0.26], ["O", 0.9828, 0.7388, 0.9184], ["Ga", 0.5712, 0.6032, 0.3241], ["O", 0.0922, 0.2311, 0.8637], ["O", 0.5283, 0.8275, 0.3872], ["O", 0.3471, 0.4172, 0.9115], ["O", 0.7896, 0.6851, 0.0177], ["Ga", 0.9238, 0.6094, 0.9957], ["Ga", 0.7718, 0.8407, 0.0317], ["Ge", 0.8327, 0.6238, 0.3978], ["Ga", 0.7997, 0.4428, 0.2647], ["Ga", 0.0029, 0.1093, 0.9067], ["Ga", 0.2744, 0.4897, 0.5247], ["O", 0.3988, 0.208, 0.023], ["O", 0.2001, 0.1941, 0.4302], ["O", 0.2754, 0.606, 0.4247], ["Ge", 0.2737, 0.744, 0.4756], ["Ga", 0.0465, 0.4434, 0.1633], ["O", 0.6315, 0.086, 0.3161], ["O", 0.8418, 0.7295, 0.3017], ["Ge", 0.0863, 0.1823, 0.5144], ["O", 0.7231, 0.316, 0.0266], ["O", 0.1146, 0.249, 0.638], ["O", 0.9388, 0.4815, 0.9164], ["O", 0.5407, 0.6162, 0.472], ["O", 0.3916, 0.0171, 0.3999], ["Ga", 0.254, 0.742, 0.9344], ["Ge", 0.4079, 0.895, 0.329], ["O", 0.0418, 0.0504, 0.5408], ["O", 0.5235, 0.7341, 0.7989], ["O", 0.9464, 0.2299, 0.9944], ["Ge", 0.9359, 0.8326, 0.2574], ["O", 0.4474, 0.9057, 0.192], ["O", 0.5591, 0.5892, 0.9886], ["Ge", 0.1244, 0.7601, 0.6986], ["Ge", 0.5188, 0.7506, 0.5123], ["O", 0.598, 0.0148, 0.5399], ["O", 0.1191, 0.4668, 0.5365], ["O", 0.4579, 0.2231, 0.4578], ["O", 0.7815, 0.1575, 0.1773], ["O", 0.0617, 0.6334, 0.7223], ["O", 0.9227, 0.0624, 0.7833]]}, "structure_after_r2scan": {"lattice_angstrom": [[11.877, 0.244, 0.041], [0.244, 12.176, 0.234], [0.041, 0.234, 12.18]], "sites_fractional": [["O", 0.2366, 0.5771, 0.1584], ["O", 0.6287, 0.7698, 0.6015], ["O", 0.3804, 0.7735, 0.5627], ["O", 0.2793, 0.8266, 0.3526], ["Ga", 0.9605, 0.9935, 0.6559], ["Ga", 0.8911, 0.7997, 0.8076], ["Ga", 0.2665, 0.4775, 0.0309], ["Ga", 0.6642, 0.2248, 0.2658], ["O", 0.8046, 0.1302, 0.479], ["O", 0.15, 0.7768, 0.5537], ["O", 0.0053, 0.584, 0.1213], ["Ga", 0.4219, 0.2758, 0.8981], ["O", 0.7453, 0.488, 0.1389], ["O", 0.1517, 0.4158, 0.78], ["Ga", 0.0276, 0.362, 0.9269], ["Ge", 0.6937, 0.262, 0.8927], ["Ga", 0.0573, 0.4964, 0.6705], ["O", 0.1305, 0.3936, 0.0363], ["O", 0.8864, 0.9516, 0.3042], ["Ga", 0.6642, 0.6045, 0.0901], ["O", 0.3804, 0.7676, 0.9884], ["Ga", 0.1215, 0.68, 0.1611], ["O", 0.7, 0.9176, 0.1504], ["Ga", 0.737, 0.6517, 0.6362], ["O", 0.343, 0.4013, 0.1452], ["O", 0.3465, 0.2088, 0.2565], ["Ga", 0.5195, 0.0812, 0.4331], ["O", 0.8474, 0.649, 0.5323], ["O", 0.797, 0.3188, 0.8071], ["O", 0.9176, 0.5009, 0.3618], ["O", 0.7276, 0.1354, 0.6999], ["O", 0.0639, 0.7643, 0.2706], ["O", 0.2372, 0.5873, 0.9159], ["Ga", 0.0476, 0.4252, 0.4118], ["O", 0.5545, 0.3081, 0.2086], ["O", 0.7699, 0.7382, 0.7542], ["O", 0.5619, 0.2872, 0.8414], ["O", 0.6396, 0.9618, 0.7841], ["O", 0.2203, 0.7908, 0.7891], ["Ga", 0.5651, 0.8392, 0.1544], ["Ge", 0.8429, 0.2643, 0.0915], ["Ge", 0.3325, 0.2493, 0.3915], ["O", 0.9117, 0.8434, 0.1071], ["Ge", 0.5108, 0.7248, 0.9401], ["O", 0.601, 0.8207, 0.0047], ["O", 0.7622, 0.3125, 0.3459], ["O", 0.6084, 0.6975, 0.2032], ["O", 0.3234, 0.2224, 0.7967], ["Ge", 0.7589, 0.0364, 0.8143], ["O", 0.1514, 0.7771, 0.0443], ["Ge", 0.1925, 0.2714, 0.7625], ["Ga", 0.7579, 0.013, 0.2455], ["Ge", 0.8273, 0.2688, 0.4732], ["O", 0.823, 0.9077, 0.8996], ["O", 0.1263, 0.4219, 0.2862], ["O", 0.3201, 0.5199, 0.6579], ["O", 0.7139, 0.5452, 0.3562], ["O", 0.3156, 0.3973, 0.4055], ["Ge", 0.4245, 0.2772, 0.1544], ["Ga", 0.0247, 0.8586, 0.0003], ["O", 0.7542, 0.3444, 0.5673], ["Ge", 0.7958, 0.4053, 0.6906], ["O", 0.8233, 0.9473, 0.6174], ["Ga", 0.6307, 0.8248, 0.7456], ["O", 0.7386, 0.1231, 0.9249], ["O", 0.0611, 0.9961, 0.9696], ["O", 0.7084, 0.5207, 0.6992], ["O", 0.9375, 0.4166, 0.661], ["Ge", 0.727, 0.0566, 0.584], ["O", 0.9821, 0.2833, 0.464], ["O", 0.0052, 0.8543, 0.7148], ["O", 0.9163, 0.3526, 0.1789], ["Ga", 0.2864, 0.5018, 0.7999], ["Ga", 0.3197, 0.4971, 0.2695], ["O", 0.4622, 0.5327, 0.2659], ["O", 0.9789, 0.7359, 0.9166], ["Ga", 0.5669, 0.6064, 0.3256], ["O", 0.0795, 0.2325, 0.8482], ["O", 0.5248, 0.8292, 0.3863], ["O", 0.3513, 0.4135, 0.9106], ["O", 0.7839, 0.6823, 0.0207], ["Ga", 0.9208, 0.6077, 0.9918], ["Ga", 0.7643, 0.8371, 0.0294], ["Ge", 0.8293, 0.6196, 0.3981], ["Ga", 0.8008, 0.4437, 0.2666], ["Ga", 0.9949, 0.1132, 0.905], ["Ga", 0.278, 0.4922, 0.5211], ["O", 0.4275, 0.209, 0.0339], ["O", 0.1968, 0.1968, 0.4182], ["O", 0.275, 0.6118, 0.4245], ["Ge", 0.2687, 0.7457, 0.4733], ["Ga", 0.0487, 0.4367, 0.1588], ["O", 0.6354, 0.0856, 0.3185], ["O", 0.834, 0.729, 0.304], ["Ge", 0.0989, 0.1896, 0.5225], ["O", 0.723, 0.3142, 0.0227], ["O", 0.164, 0.2588, 0.6249], ["O", 0.9345, 0.4817, 0.9167], ["O", 0.5454, 0.6188, 0.4737], ["O", 0.3895, 0.0197, 0.3988], ["Ga", 0.2486, 0.7382, 0.9292], ["Ge", 0.4013, 0.9006, 0.3287], ["O", 0.0544, 0.0637, 0.5641], ["O", 0.5216, 0.7408, 0.7992], ["O", 0.9503, 0.2301, 0.9985], ["Ge", 0.9304, 0.825, 0.2532], ["O", 0.4379, 0.9108, 0.1918], ["O", 0.5539, 0.5947, 0.99], ["Ge", 0.1225, 0.757, 0.6946], ["Ge", 0.5166, 0.7509, 0.5113], ["O", 0.6011, 0.0118, 0.54], ["O", 0.1197, 0.4743, 0.5309], ["O", 0.4567, 0.2174, 0.4618], ["O", 0.7871, 0.1606, 0.1824], ["O", 0.058, 0.6331, 0.7181], ["O", 0.9167, 0.0645, 0.7854]]}, "run_times": ["r²SCAN and HSE06 on the channel's crystal in our DFT code (8 atoms): 8 s on 16 vCPUs (Intel Xeon).", "melt, quench and vibrations of the glass with PET-MAD, 6 runs (116 atoms): 2,116 to 2,447 s each on 4 vCPUs (AMD EPYC).", "r²SCAN relaxation of the glass in our DFT code, 6 runs (116 atoms): 174 to 456 s each on 16 vCPUs (AMD EPYC, Intel Xeon).", "levels of the glass in our DFT code, once with HSE06 and twice with dielectric-dependent PBE0, 6 runs (116 atoms): 401 to 1,393 s each on 16 vCPUs (AMD EPYC).", "melt and quench of the insulator on the channel with PET-MAD, 10 runs (288 atoms): 1,016 to 2,213 s each on 16 vCPUs (AMD EPYC).", "r²SCAN relaxation of the stack in our DFT code, 10 runs (384 atoms): 258 to 813 s each on 16 vCPUs (Intel Xeon)."]}